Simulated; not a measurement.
{"formula": "NaAl2Br8", "space_group": "C2/m", "property": "relaxed structure and formation energy", "method": {"name": "r²SCAN+rVV10", "program": "dft", "known_error": "On crystals of molecules or chains in our tests, it missed measured formation enthalpies by 0.07 eV per atom and volumes by 3% on average. Its competing phases and elements may have used any of our builds. Put on one zero, their energies agreed within 0.13 meV per atom in nine of ten, but about one magnetic run in fifty ended in another state."}, "notes": ["The states at the Fermi level are averaged over about 0.1 eV.", "A label such as Br1 counts that element's sites, in the structure's order.", "The formation energy is relative to bcc Na, fcc Al and solid Br₂.", "Our list of phases has no other structure of this formula, so none was compared.", "Without a U, r²SCAN+rVV10 can turn an insulating oxide or halide with moments into a metal.", "r²SCAN+rVV10 can give a metal moments that are too large, or that the real one lacks, and can choose the wrong order."], "caution": "Some of these results are doubtful; see the notes after them.", "values": {"formation_energy_eV_per_atom": -1.177, "energy_above_hull_meV_per_atom": 76, "cohesive_energy_eV_per_atom": 3.04, "band_gap_eV": 0.0, "states_at_fermi_level_per_eV_per_atom": 0.38, "unenhanced_sommerfeld_coefficient_mJ_per_K2_per_mol_of_atoms": 0.89, "density_g_per_cm3": 3.41, "volume_Å3_per_atom": 31.74, "magnetic_order": "antiferromagnetic", "kind_of_order_is_decided_in_this_method": true, "net_moment_μB_per_formula_unit": 0.0, "dimensions_of_bonding": 1, "is_polar": false, "nearest_neighbours_Å": {"Al–Br": 2.3, "Na–Br": 2.91}, "neighbours": {"Na": "6 Br (4 at 2.91 and 2 at 3.00 Å) [NaBr₆ octahedron, angles 79 to 101°]", "Al": "4 Br (2 at 2.30, 1 at 2.32 and 1 at 2.33 Å) [AlBr₄ tetrahedron]", "Br1": "1 Al at 2.33 Å and 1 Na at 3.00 Å", "Br2": "1 Al at 2.32 Å", "Br3": "1 Al at 2.30 Å and 1 Na at 2.91 Å"}, "shortest_distances_of_other_pairs_Å": {"Na–Al": 3.57}, "lowest_mixture_of_other_formulas": [{"formula": "NaAlBr4", "space_group": "Pnma", "share_of_atoms": 0.545, "formation_energy_eV_per_atom": -1.466, "structure_is_from": "the Materials Project"}, {"formula": "AlBr3", "space_group": "C2/m", "share_of_atoms": 0.364, "formation_energy_eV_per_atom": -1.246, "structure_is_by_analogy": true}, {"formula": "Br2", "share_of_atoms": 0.091}], "energy_above_that_mixture_meV_per_atom": 76}, "structure": {"cell": {"a": 14.752, "b": 7.222, "c": 6.569, "beta": 93.79}, "sites": [["Na", "2a", 0, 0, 0], ["Al", "4i", 0.1647, 0, 0.626], ["Br", "4i", 0.1713, 0, 0.2722], ["Br", "4i", 0.3138, 0, 0.763], ["Br", "8j", 0.089, 0.2555, 0.7347]], "relaxed_in": "r²SCAN+rVV10", "before_relaxation": {"source": "a calculated one from the Alexandria database", "space_group": "C2/m", "cell": {"a": 15.138, "b": 9.227, "c": 6.694, "beta": 104.4}, "sites": [["Na", "2a", 0, 0, 0], ["Al", "4i", 0.1714, 0, 0.6654], ["Br", "4i", 0.179, 0, 0.325], ["Br", "4i", 0.3164, 0, 0.8826], ["Br", "8j", 0.0919, 0.2027, 0.74]]}}, "notes_on_the_results": {"notes": ["DFT reaches this structure both by itself and after a learned potential has taken the relaxation's first steps. No distortion of lower symmetry was looked for, except any that an order of spins or orbitals brings, so the crystal may be unstable against one.", "The hull is built from a list of measured and predicted phases of these elements, in the same method. Most of those were relaxed by a learned potential and then loosely by DFT, which in a few left the potential's cell as it was. Unlike the crystal, the competing phases and elements weren't searched for opposed orders of spins that no one atom holds, which could lower some of them.", "The crystal's relaxation moved far from the starting structure.", "Through its 6 Br, Na shares edges with 2 Al, and corners with 2 Al. Through its 4 Br, Al shares an edge with 1 Na, and a corner with 1 Na.", "The strongest bonds, judged by their lengths, form chains, and the shortest contact between those is Br–Br at 3.53 Å.", "The AlBr₃ in the mixture lies 26 meV per atom below a measured form, which is in space group P2_1/c (COD 1557154).", "Each spin is spread over several atoms or lies between them. The spin density's absolute value adds up to 0.94 μB per formula unit, and the moments within atomic spheres, without their signs, to 0.55. The state that counts as parallel spins has a net moment of 0.97 μB per formula unit.", "Its Fermi level lies about 0.3 eV below a gap of about 4.5 eV, with 2 holes between them for every 22 atoms."]}, "run_times": {"relaxation_and_ground_state": ["The learned potential PET-MAD, first guess at the structure, which DFT may not use (11 atoms): 25 s on 4 vCPUs (Intel Xeon).", "r²SCAN+rVV10 single point, 3 runs (11 atoms): from 19 s (36 k-points, spin-polarised) to 21 s (24 k-points, spin-polarised) on 4 vCPUs (Intel Xeon), summing to 59 s.", "r²SCAN+rVV10 single point, 23 runs (spin-polarised, light settings): from 3 s (11 atoms, 80 k-points) to 42 s (22 atoms, 50 k-points) on 16 vCPUs, summing to 5.0 min.", "r²SCAN+rVV10 relaxation, 8 runs: from 4 s (11 atoms, 48 k-points, 4 steps) to 44 s (11 atoms, 288 k-points, spin-polarised, 4 steps) on 16 vCPUs, summing to 2.7 min.", "r²SCAN+rVV10 single point, 14 runs (spin-polarised, light settings): from 17 s (11 atoms, 48 k-points) to 77 s (22 atoms, 25 k-points) on 4 vCPUs (Intel Xeon), summing to 7.8 min.", "r²SCAN+rVV10 single point, 4 runs (22 atoms, spin-polarised): from 33 s (160 k-points) to 2.5 min (375 k-points) on 16 vCPUs (Intel Xeon), summing to 6.3 min.", "r²SCAN+rVV10 relaxation (22 atoms, 160 k-points, spin-polarised, 5 steps): 58 s on 16 vCPUs (Intel Xeon).", "r²SCAN+rVV10 single point with band energies (22 atoms, 160 k-points, bands at 106 k-points, spin-polarised): 58 s on 16 vCPUs (Intel Xeon).", "Together these used 4.9 vCPU-hours."]}}